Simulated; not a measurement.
{"formula": "Rb2SrRu2O7", "space_group": "I4/mmm", "property": "band gap", "method": {"name": "HSE06, without phonons or spin–orbit coupling", "program": "dft", "known_error": "In our one test on a magnet of a 4d or 5d metal HSE06's gap was about 2 eV wider than the measured one, and in 44 magnetic insulators of 3d metals it missed by 0.7 eV on average."}, "notes": ["Whether the gap is direct is judged in the zone of the magnetic cell, which is twice as large as the crystal's primitive cell and folds its bands.", "The remaining notes are on the crystal's structure and ground state.", "r²SCAN can choose the wrong magnetic order, or give one to a crystal that really has none."], "caution": "Some of these results are doubtful; see the notes after them.", "values": {"band_gap_eV": 1.75, "gap_type": "direct", "least_direct_gap_eV": 1.75}, "structure": {"cell": {"a": 3.922, "c": 22.034}, "sites": [["Rb", "4e", 0, 0, 0.1892], ["Sr", "2a", 0, 0, 0], ["Ru", "4e", 0, 0, 0.4081], ["O", "2b", 0, 0, 0.5], ["O", "4e", 0, 0, 0.3248], ["O", "8g", 0, 0.5, 0.0849]], "relaxed_in": "r²SCAN", "starting_structure": "a calculated one from the Alexandria database"}, "ground_state": {"method": "r²SCAN", "program": "dft", "energy_above_hull_meV_per_atom": 2, "band_gap_eV": 0.51, "magnetic_order": "antiferromagnetic"}, "notes_on_the_results": {"notes": ["HSE06 can hold up moments and open a false gap in a compound of a 4d or 5d metal that is really a metal, as many ruthenates and molybdates are.", "The remaining notes are on the crystal's structure and ground state.", "The ground state leaves out spin–orbit coupling, which is strong on Ru, and can change or remove the moments, and with them the order and any gap."]}, "run_times": {"this_property": ["HSE06 single point with band energies (24 atoms, 20 k-points, bands at 5 k-points, spin-polarised): 68 s on 16 vCPUs (Intel Xeon)."]}}